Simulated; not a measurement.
{"formula": "ZnRhTeO6", "space_group": "P-31c", "property": "Bader charges", "method": {"name": "r²SCAN, with Bader's analysis of the density", "program": "our DFT code", "known_error": "In our tests on over 100 crystals, our DFT code's and VASP's mean charges of an element differed by 0.01 e in the median, and by about 0.3 e at most, in perchlorates, where our DFT code's match a calculation with all the electrons."}, "notes": ["A Bader charge is not an oxidation state: in a salt it's usually smaller, and in an alloy it also counts how the atoms share the space.", "Our own script averages the atoms' charges, and gives any maximum of the density on a bond between two like atoms of a non-metal or metalloid to those atoms.", "Electrons between the atoms, as in an electride, count as an atom's unless the density has a maximum there.", "The values leave out spin–orbit coupling.", "The remaining notes are on the crystal's structure and ground state.", "Without a U, r²SCAN can turn an insulating oxide or halide with moments into a metal.", "The magnetic orders were compared without spin–orbit coupling, which is strong on Rh, and can change which is lowest.", "r²SCAN can give a metal moments that are too large, or that the real one lacks, and can choose the wrong order."], "values": {"mean_charges_e": {"Zn": 1.46, "Rh": 1.63, "Te": 3.34, "O": -1.07}, "mean_basin_volumes_Å3": {"Zn": 9.2, "Rh": 10.8, "Te": 8.8, "O": 11.9}}, "structure": {"cell": {"a": 5.108, "c": 8.853}, "sites": [["Zn", "2b", 0, 0, 0], ["Rh", "2c", "1/3", "2/3", 0.25], ["Te", "2d", "2/3", "1/3", 0.25], ["O", "12i", 0.006, 0.3525, 0.6319]], "relaxed_in": "r²SCAN", "starting_structure": "a calculated one from the Alexandria database"}, "ground_state": {"method": "r²SCAN", "program": "our DFT code", "energy_above_hull_meV_per_atom": 60, "magnetic_order": "ferromagnetic"}, "run_times": {"this_property": ["Our DFT code, r²SCAN single point with Bader charges (18 atoms, 432 k-points, spin-polarised): 83 s on 16 vCPUs (AMD EPYC)."]}}